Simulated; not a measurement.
{"formula": "Cs3ScSb2", "space_group": "Ibam", "property": "lattice thermal conductivity", "of": {"temperature_K": 600}, "method": {"name": "the phonons' Boltzmann equation by relaxation times, with three-phonon and isotope scattering, and wave-like tunnelling between branches, on forces from r²SCAN+rVV10", "program": "The DFT code and phono3py 4.13, with our own scripts for the force constants", "known_error": "In our tests near 300 K, some in PBEsol, crystals that were too anharmonic for this method or had imaginary modes came out at 0.3 to 4 times the measured value."}, "notes": ["The crystal is taken as perfectly ordered, and any mixing of its elements on one kind of site, as in a solid solution, would usually lower the conductivity, and greatly if their masses differ widely.", "An element's sites are numbered in the order in which the structure lists them.", "Wavevectors q are in the reciprocal axes of the conventional cell.", "The values leave out spin–orbit coupling.", "The remaining notes are on the crystal's structure and ground state.", "Without spin–orbit coupling, a narrow gap in r²SCAN+rVV10 of a compound of Sb, Te, Hg or Tl can be too wide as well as too narrow."], "caution": "Some of these results are doubtful; see the notes after them.", "structure": {"cell": {"a": 8.991, "b": 16.559, "c": 7.503}, "sites": [["Cs", "4a", 0, 0, 0.25], ["Cs", "8j", 0.2254, 0.3207, 0], ["Sc", "4b", 0.5, 0, 0.25], ["Sb", "8j", 0.1771, 0.592, 0]], "relaxed_in": "r²SCAN+rVV10", "starting_structure": "a guess, made by putting other elements into another crystal's structure, and relaxing or resizing it with learned potentials"}, "values": {"conductivity_W_per_m_K": null}, "ground_state": {"method": "r²SCAN+rVV10", "program": "dft", "energy_above_hull_meV_per_atom": 0, "magnetic_order": "none"}, "notes_on_the_results": {"notes": ["The conductivity isn't settled, since the fitted force constants give imaginary phonons, among them one of 5i cm⁻¹ at q = (1/2, 0, 0) (in the Brillouin zone of Ibam), with 80% of its kinetic energy on Cs (45% on Cs2 and 35% on Cs1) and 19% on Sb, which may be the fit's error or a real instability.", "With the imaginary modes simply left out, phono3py gives 0.31 W/(m K) at 600 K, as a mean over directions, with principal values from 0.21 to 0.45. That is by relaxation times and tunnelling, and without four-phonon scattering. It may be far off, and counts as no value. In our test in DFT, five real crystals with modes of up to 110i cm⁻¹ came out at 0.3 to 1.9 times their measured conductivities.", "Its harmonic spectrum, by frozen waves, leaves it unsettled whether any mode is imaginary. The lowest came out at 4i cm⁻¹ at q = (1/2, 0, 0)."]}, "run_times": {"this_property": ["Drawing of randomly displaced supercells: 1 s on 4 vCPUs (AMD EPYC).", "r²SCAN+rVV10 single point, 122 runs: from 9 s (36 atoms, 4 k-points) to 78 s (60 atoms, 4 k-points) on 16 vCPUs (Intel Xeon), summing to 51 min.", "r²SCAN DFPT permittivity and Born charges with their ground state (12 atoms, 48 k-points, further k-points of its own for the field's response): 2.0 min on 16 vCPUs (Intel Xeon).", "phono3py, harmonic phonons, after a fit of force constants to given forces (12 atoms, 810 q-points): 39 s on 16 vCPUs (AMD EPYC).", "phono3py, phonon Boltzmann transport by relaxation times with three-phonon scattering, after a fit of force constants to given forces (12 atoms, 810 q-points): 2.6 min on 16 vCPUs (AMD EPYC).", "Together these used 15 vCPU-hours."]}}